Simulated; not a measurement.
{"formula": "PbOsF6", "space_group": "P-1", "property": "electric field gradients and quadrupole couplings", "method": {"name": "r²SCAN", "program": "dft", "known_error": "These runs use the DFT code's usual PAW data, as the ground state did."}, "notes": ["The gradients are for atoms at rest. Vzz is the tensor's principal value of largest size. A coupling is the size of eQVzz/h, for the isotope's tabulated quadrupole moment Q (Stone, IAEA, INDC(NDS)-0833, 2021). A site's number counts its element's sites in the structure's order.", "Spin–orbit coupling is left out, which can move the gradients at and beside Pb and Os. In our tests it moved some heavy elements' by next to nothing, and Bi's in Bi₂Se₃ by over half.", "We haven't compared a gradient at Pb and Os with measurement, so the known error doesn't cover it.", "The gradients are those of the magnetic state, whose order, uneven filling of the orbitals or slight distortion can give a site a gradient or an asymmetry that the structure's symmetry forbids. Where it makes a site's atoms differ, the largest is given. An NQR line leaves out the hyperfine field of that order, which would split it.", "The gradient at Os depends on how its open d shell is filled, which spin–orbit coupling, left out here, can change. In our tests on four salts of Fe with nearly degenerate d orbitals, the splittings were mostly 1.6 to 3 times too large.", "The remaining notes are on the crystal's structure and ground state.", "The magnetic orders were compared without spin–orbit coupling, which is strong on Os, and can change which is lowest.", "r²SCAN can choose the wrong magnetic order, or give one to a crystal that really has none."], "caution": "The crystal's structure or ground state is in some doubt; see the notes after the results.", "values": {"sites": {"Pb": {"Vzz_1e21_V_per_m2": -14.4, "asymmetry": 0.22}, "Os": {"Vzz_1e21_V_per_m2": 34.9, "asymmetry": 0.36, "Vzz_axis": "at 17° to its shortest bond (to F)", "isotope": "189Os", "quadrupole_coupling_size_MHz": 725, "highest_NQR_line_MHz": 370}, "F1": {"Vzz_1e21_V_per_m2": 13.7, "asymmetry": 0.09}, "F2": {"Vzz_1e21_V_per_m2": 13.4, "asymmetry": 0.35}, "F3": {"Vzz_1e21_V_per_m2": 13.4, "asymmetry": 0.09}}}, "structure": {"cell": {"a": 4.661, "b": 5.591, "c": 5.705, "alpha": 96.56, "beta": 106.9, "gamma": 113.24}, "sites": [["Pb", "1a", 0, 0, 0], ["Os", "1g", 0, 0.5, 0.5], ["F", "2i", 0.1011, 0.2573, 0.6796], ["F", "2i", 0.2348, 0.4641, 0.2739], ["F", "2i", 0.3664, 0.8243, 0.7654]], "relaxed_in": "r²SCAN", "starting_structure": "a calculated one, made by putting other elements into a structure from the Materials Project or the Crystallography Open Database and relaxing it with the learned potential PET-OMat"}, "ground_state": {"method": "r²SCAN", "program": "dft", "energy_above_hull_meV_per_atom": 76, "magnetic_order": "antiferromagnetic", "kind_of_order_is_decided_in_this_method": false}, "notes_on_the_results": {"notes": ["By Löwdin's projections in the DFT code, Os's d orbitals hold 5.69 electrons, and dxy + dx²−y² − (dxz + dyz)/2 − dz² is +0.71, with z along the axis of Vzz. These counts move charge from anions to cations, so they compare only between sites with like neighbours, and to about 0.03 electron. A positive imbalance makes Vzz more positive, but uneven p orbitals, which aren't counted, often outweigh it.", "The remaining notes are on the crystal's structure and ground state.", "The crystal's relaxation began in space group R-3 with 8 atoms in the primitive cell, and didn't keep that symmetry.", "The magnetic order is undecided, since the lowest states are too close to rank with confidence.", "Without a U, the gap in r²SCAN of a compound with moments on an open d shell can be several times too narrow."]}, "run_times": {"this_property": ["r²SCAN single point with electric field gradients (16 atoms, 168 k-points, spin-polarised): 20 s on 16 vCPUs (Intel Xeon).", "r²SCAN single point (16 atoms, 168 k-points, spin-polarised): 40 s on 16 vCPUs (Intel Xeon).", "Together these used 16 vCPU-minutes."]}}